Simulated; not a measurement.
{"material": "amorphous Hf₆₁Si₃₉ oxide", "nominal_atomic_percent": {"Hf": 20.33, "O": 66.67, "Si": 13.0}, "how_its_cells_were_made": "The learned potential PET-MAD-S 1.6 cooled 6 melts of about 100 atoms (starting temperature 4200 to 4500 K) at 92 to 99 K/ps, with its pressure corrected to DFT's, to 45% of their starting temperature, and then to 300 K in a few ps. VASP, in r²SCAN+rVV10 without spin, then relaxed each glass's atoms and volume at 0 K. Springs kept the hot anions from pairing. So fast a quench leaves more disorder than a real glass has, and the composition may really crystallise or unmix.", "cell": "Number 3 of 6. One cell's values scatter about the glass's.", "atoms_in_the_cell": {"Hf": 21, "O": 68, "Si": 13}, "structure": {"method": "A learned potential's quench, last relaxed in r²SCAN+rVV10 by our DFT code.", "cubic_cell_side_angstrom": 10.923, "positions_angstrom": {"Hf": [[7.98, 1.22, 1.48], [4.8, 2.48, 0.18], [2.21, 3.65, 8.25], [0.6, 8.56, 3.94], [3.32, 7.45, 8.76], [10.65, 1.34, 9.39], [6.14, 8.5, 5.96], [6.85, 10.43, 9.46], [3.37, 0.58, 8.34], [8.76, 6.97, 2.47], [7.78, 2.6, 9.25], [7.09, 5.81, 10.86], [8.42, 10.2, 3.64], [0.02, 6.36, 7.43], [1.14, 9.47, 7.04], [8.93, 10.17, 7.07], [1.82, 5.6, 2.78], [5.19, 4.15, 7.81], [10.25, 4.63, 10.13], [7.78, 4.77, 5.89], [9.47, 8.07, 9.79]], "O": [[3.89, 2.62, 7.66], [7.84, 9.17, 5.3], [3.23, 5.58, 4.22], [1.74, 7.46, 7.54], [6.94, 0.03, 2.69], [6.05, 5.65, 9.04], [9.08, 1.58, 10.67], [1.57, 3.82, 6.39], [8.31, 4.18, 10.5], [8.38, 3.16, 4.94], [7.23, 2.83, 2.31], [2.41, 2.6, 4.17], [2.62, 9.74, 0.78], [5.42, 7.06, 4.76], [8.76, 5.89, 4.26], [0.62, 0.19, 0.1], [7.12, 9.35, 7.66], [7.56, 5.38, 1.99], [2.45, 3.95, 1.91], [5.67, 4.26, 0.79], [2.72, 9.53, 8.54], [10.85, 2.12, 5.15], [0.57, 2.98, 10.8], [10.78, 10.88, 7.87], [2.04, 1.25, 1.91], [8.72, 0.57, 5.48], [3.33, 0.98, 10.52], [9.21, 10.37, 1.45], [10.26, 8.33, 7.81], [5.22, 0.18, 8.59], [5.54, 4.68, 3.43], [3.27, 7.47, 10.73], [5.14, 7.78, 7.9], [7.27, 6.7, 6.88], [7.34, 3.81, 7.54], [3.05, 3.66, 10.36], [8.87, 9.89, 9.45], [9.87, 3.09, 8.74], [0.5, 4.45, 4.13], [9.61, 6.15, 8.94], [5.86, 7.03, 0.78], [9.86, 5.1, 6.2], [8.06, 0.91, 8.19], [10.81, 8.63, 0.22], [7.43, 7.56, 9.54], [10.71, 9.61, 5.53], [5.76, 3.07, 9.39], [0.89, 5.09, 8.77], [8.97, 6.72, 0.47], [6.33, 9.53, 0.21], [10.83, 6.46, 3.06], [6.57, 1.31, 10.81], [4.41, 2.12, 2.15], [0.34, 6.9, 5.38], [2.28, 9.07, 5.1], [3.57, 5.35, 8.18], [5.5, 4.76, 5.86], [2.22, 7.53, 2.31], [4.54, 8.71, 2.04], [9.29, 1.27, 3.2], [3.46, 0.3, 3.87], [0.88, 5.3, 0.59], [1.61, 1.77, 8.67], [9.59, 8.55, 3.39], [2.56, 0.19, 6.45], [7.26, 8.35, 2.5], [0.65, 9.91, 2.49], [4.78, 9.86, 5.67]], "Si": [[10.37, 5.71, 4.64], [1.79, 3.91, 0.44], [3.19, 8.31, 1.23], [6.46, 4.21, 2.23], [1.15, 3.16, 5.0], [6.03, 8.5, 1.42], [3.14, 1.66, 3.04], [4.82, 5.58, 4.56], [9.31, 1.88, 4.71], [10.73, 9.97, 1.12], [6.56, 7.02, 8.3], [2.22, 0.33, 0.61], [3.33, 10.34, 5.2]]}}, "density": {"method": "The volume that VASP's r²SCAN+rVV10 gave after the learned potential's quench.", "known_error": "It was 4% from the measured density (root mean square) in 45 oxide glasses and dense films.", "g_per_cm3": 6.63}, "thermal_conductivity": {"method": "Calculated by the harmonic theory of Allen and Feldman, in r²SCAN+rVV10 without spin, by our plane-wave PAW DFT code. That relaxed the cell's atoms again at its volume, to 0.003 eV/Å, and found its force constants by perturbation theory, at 500 eV and Γ. They were interpolated to 4×4×4 wavevectors, with the long-ranged forces of the Born charges. A mode's diffusivity sums its couplings to the others by the heat flux, and we gave that sum's delta function a Gaussian's standard deviation of 1.2 meV, which is four spacings of the lower half of the modes. The modes have Bose–Einstein statistics, and the structure is frozen at every temperature. Anharmonicity, the long free paths of sound waves, any electrons' heat and a film's interfaces are left out.", "known_error": "It usually reads low, and it failed its check on films. For about 55 bulk oxide glasses at room temperature, it gave a median 0.8 of the measured value, and 0.65 to 1.1 for eight in ten. About a quarter of those were measured as diffusivities, which we multiplied by our own heat capacities. For 19 oxide and nitride films the median was 0.8 too, but that range was 0.5 to 1.6, and it predicted the changes between one laboratory's films no better than assuming none. In–Zn and In–Ga–Zn oxides read 0.45 to 0.75, and no oxide of Hf or Zr could be checked. Other temperatures are nearly unchecked, and the cold values can be much lower still, as Si₃N₄'s was at 100 K.", "at_300_k_w_per_m_k": 0.685, "along_x_y_and_z_at_300_k_w_per_m_k": [0.682, 0.703, 0.669], "by_temperature_w_per_m_k": {"100 K": 0.341, "150 K": 0.469, "200 K": 0.563, "250 K": 0.633, "300 K": 0.685, "400 K": 0.752, "500 K": 0.792, "600 K": 0.817}}, "dielectric_response": {"method": "Perturbation theory in r²SCAN+rVV10 by our DFT code, on a shifted 2×2×2 mesh, with the ions' part from the harmonic modes at Γ. One soft mode can dominate that part in a cell.", "known_error": "These weren't themselves checked against measurements. In 356 oxide cells both constants were a median 2% above those of a method in VASP, whose static constant erred by about 25% against measured oxides. That one was 1.6 to 1.8 times too high for five of nine films with much La or Zr, and only 0.4 to 0.6 of the four highest measured constants, those of Nb₂O₅, SrTa₂O₆, LaLuO₃ and a bismuth borate.", "electronic_dielectric_constant": 3.5, "static_dielectric_constant": 13.6, "mean_born_charges_e": {"Hf": 4.84, "O": -2.18, "Si": 3.58}}, "run_times": ["r²SCAN+rVV10 relaxation, perturbation theory with a field and Allen–Feldman sums in our DFT code (102 atoms): 774 s on 16 vCPUs (AMD EPYC)."]}